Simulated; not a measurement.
{"formula": "C8H7BrO2Ru", "space_group": "P-1", "property": "band gap", "method": {"name": "HSE06, without phonons or spin–orbit coupling, but for the values that name the coupling", "program": "dft", "known_error": ""}, "notes": ["If this gap lies between the filled and the empty d levels of Ru, excitations within that shell can absorb light far below it.", "Coordinates of k are in the reciprocal axes of the conventional cell."], "values": {"band_gap_eV": 3.74, "gap_type": "indirect, but nearly direct", "valence_top_at": "zone-boundary point k = (0.5, 0, −0.5)", "conduction_bottom_at": "zone-boundary point k = (0, 0, 0.5)", "least_direct_gap_eV": 3.76, "least_direct_gap_at": "zone-boundary point k = (0, 0, 0.5)", "band_gap_with_spin_orbit_eV": 3.72}, "structure": {"cell": {"a": 6.656, "b": 7.421, "c": 9.569, "alpha": 91.97, "beta": 94.63, "gamma": 110.07}, "sites": [["Ru", "2i", 0.0247, 0.2212, 0.224], ["H", "2i", 0.1869, 0.9099, 0.4776], ["H", "2i", 0.1434, 0.8024, 0.3036], ["H", "2i", 0.2642, 0.2777, 0.5114], ["H", "2i", 0.3392, 0.0703, 0.0943], ["H", "2i", 0.3517, 0.5779, 0.3426], ["H", "2i", 0.4068, 0.8947, 0.3898], ["H", "2i", 0.3931, 0.4462, 0.0859], ["C", "2i", 0.1008, 0.7331, 0.9458], ["C", "2i", 0.1323, 0.6621, 0.6773], ["C", "2i", 0.2522, 0.9171, 0.3763], ["C", "2i", 0.2884, 0.109, 0.3214], ["C", "2i", 0.2907, 0.2738, 0.4015], ["C", "2i", 0.3284, 0.1624, 0.1808], ["C", "2i", 0.3338, 0.4316, 0.3121], ["C", "2i", 0.3596, 0.362, 0.1765], ["O", "2i", 0.1767, 0.6982, 0.0489], ["O", "2i", 0.2077, 0.5759, 0.6099], ["Br", "2i", 0.2535, 0.1185, 0.7865]], "relaxed_in": "r²SCAN+rVV10", "starting_structure": "a measured one from the Crystallography Open Database"}, "ground_state": {"method": "r²SCAN+rVV10", "program": "dft", "energy_above_hull_meV_per_atom": 176, "band_gap_eV": 2.75, "magnetic_order": "none"}, "notes_on_the_results": {"notes": ["The gap with spin–orbit coupling is HSE06's, less the 0.02 eV that the coupling takes from the gap in r²SCAN on this structure.", "The remaining notes are on the crystal's structure and ground state.", "Its volume ends 9% smaller than in the measured structure from which it began. The calculation leaves out thermal and zero-point expansion."]}, "run_times": {"this_property": ["HSE06 single point with band energies (38 atoms, 24 k-points, bands at 4 k-points): 19 s on 32 vCPUs (AMD EPYC).", "r²SCAN single point, 2 runs (38 atoms): 11 s (24 k-points) and 22 s (100 k-points) on 16 vCPUs (Intel Xeon).", "r²SCAN single point with band energies, 2 runs (38 atoms, 24 k-points): 14 s (bands at 45 k-points) and 40 s (bands at 110 k-points) on 16 vCPUs (Intel Xeon).", "r²SCAN+SOC single point with band energies (38 atoms, 24 k-points, with a search for the band edges over many further k-points): 18 s on 16 vCPUs (AMD EPYC).", "Together these used 38 vCPU-minutes.", "Of these, the runs added for a study of the band edges with spin–orbit coupling (methods run: r²SCAN, r²SCAN+SOC) used 28 vCPU-minutes.", "A calculation may also rest on runs that weren't added for it."]}}